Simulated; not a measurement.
{"formula": "Hf3ZrS8", "space_group": "R-3m", "property": "band gap", "method": {"name": "HSE06, without phonons or spin–orbit coupling, but for the values that name the coupling", "program": "dft", "known_error": "In our tests on 150 semiconductors to which it gave 1 to 4 eV, HSE06 missed the measured gap by 0.3 eV on average, and was up to about 1 eV too narrow in ionic ones."}, "notes": ["HSE06's band edges were sought on its k-mesh, at points where the ground state's bands lie at or near their edges, and where its own levels pointed to a narrower gap. So a place that symmetry doesn't fix is usually taken from those bands, and is only rough.", "The change that spin–orbit coupling makes to the gap is from HSE06 made self-consistent with it.", "Coordinates of k are in the reciprocal axes of the conventional cell."], "structure": {"cell": {"a": 7.289, "c": 18.011}, "sites": [["Hf", "9d", 0.5, 0, 0.5], ["Zr", "3b", 0, 0, 0.5], ["S", "6c", 0, 0, 0.2463], ["S", "18h", 0.1653, 0.8347, 0.0868]], "relaxed_in": "r²SCAN+rVV10", "starting_structure": "a calculated one from the Alexandria database"}, "values": {"band_gap_eV": 1.7, "gap_type": "indirect", "valence_top_at": "near k = (0.13, 0.13, 0)", "conduction_bottom_at": "Γ", "least_direct_gap_eV": 1.75, "least_direct_gap_at": "Γ", "band_gap_with_spin_orbit_eV": 1.69, "gap_type_with_spin_orbit": "direct, or nearly so", "least_direct_gap_with_spin_orbit_eV": 1.69}, "ground_state": {"method": "r²SCAN+rVV10", "program": "dft", "energy_above_hull_meV_per_atom": 8, "band_gap_eV": 1.19, "band_gap_with_spin_orbit_eV": 1.18, "magnetic_order": "none"}, "notes_on_the_results": {"notes": ["At their nearest, the two edges' k-points lie 0.22 Å⁻¹ apart."]}, "run_times": {"this_property": ["HSE06 single point with band energies, 2 runs (12 atoms, bands at 1 k-point): 15 s (16 k-points) and 29 s (4×4×4 k-mesh) on 16 vCPUs (AMD EPYC).", "HSE06+SOC single point with band energies (12 atoms, 16 k-points, bands at 1 k-point): 1.9 min on 16 vCPUs (AMD EPYC).", "Together these used 43 vCPU-minutes."]}}